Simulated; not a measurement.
{"formula": "TlBr2", "space_group": "Pnna", "property": "Bader charges", "method": {"name": "r²SCAN+rVV10, with Bader's analysis of the density", "program": "our DFT code", "known_error": "In our tests on over 100 crystals, our DFT code's and VASP's mean charges of an element differed by 0.01 e in the median, and by about 0.3 e at most, in perchlorates, where our DFT code's match a calculation with all the electrons."}, "notes": ["Sites are numbered by element in the order of the structure's list, and are given only where an element's atoms differ by 0.05 e or more.", "A Bader charge is not an oxidation state: in a salt it's usually smaller, and in an alloy it also counts how the atoms share the space.", "Our own script averages the atoms' charges, and gives any maximum of the density on a bond between two like atoms of a non-metal or metalloid to those atoms.", "The values leave out spin–orbit coupling.", "The remaining notes are on the crystal's structure and ground state.", "The gap of a halide in r²SCAN+rVV10 is typically 25 to 35% too narrow, by our tests."], "structure": {"cell": {"a": 7.986, "b": 10.144, "c": 10.429}, "sites": [["Tl", "4c", 0.25, 0, 0.1779], ["Tl", "4d", 0.676, 0.25, 0.25], ["Br", "8e", -0.0055, 0.0503, 0.3248], ["Br", "8e", 0.1432, 0.6956, 0.4599]], "relaxed_in": "r²SCAN+rVV10", "starting_structure": "a measured one from the Crystallography Open Database"}, "values": {"mean_charges_e": {"Tl": 0.9, "Br": -0.45}, "charges_of_unlike_sites_e": {"Tl1": 1.09, "Tl2": 0.72}, "mean_basin_volumes_Å3": {"Tl": 27.5, "Br": 38.7}}, "ground_state": {"method": "r²SCAN+rVV10", "program": "our DFT code", "energy_above_hull_meV_per_atom": 1, "magnetic_order": "none"}, "run_times": {"this_property": ["Our DFT code, r²SCAN+rVV10 single point with Bader charges (24 atoms, 54 k-points): 25 s on 16 vCPUs (AMD EPYC)."]}}